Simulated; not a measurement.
{"formula": "BiCuO2", "space_group": "C2/m", "property": "surface energy and band edges", "of": {"face": "(1 1 1)", "termination": "O, with O at 0.34 Å and Bi2Cu2 at 0.84 Å beneath it as cut"}, "method": {"name": "r²SCAN on a slab, with HSE06 for the band edges that are marked so", "program": "dft", "known_error": "In our tests on ten faces, ionisation energies were on average 0.4 eV off in HSE06 and 0.8 in r²SCAN, and up to 1.1 and 1.7 too low (MgO), and seven faces' affinities 0.3 and 0.4 eV off on average, and up to 0.9 and 1.2; the surface energy is untested."}, "notes": ["The band edges are the crystal's own, and leave out the face's states in the gap.", "The cut breaks 8.7 Bi–O (2.26 to 2.46 Å) bonds per nm², for the two new faces together.", "The slab is bare and stoichiometric. A learned potential (PET-OMat) chose its cut and starting positions, from which r²SCAN relaxed it, with its middle held. A reconstruction may have been missed.", "The remaining notes are on the crystal's structure and ground state.", "r²SCAN binds monovalent Cu in oxides too weakly against divalent Cu and the metal, by about 0.1 eV for each Cu atom in our test against measurement. So it makes Cu₂O unstable against CuO and Cu, though the real one is stable.", "r²SCAN puts Cu's and Ag's filled d levels too high, so such a compound's gap is typically 0.8 to 1.5 eV too narrow, and can close.", "With spin–orbit coupling a gap in r²SCAN is usually too narrow, so it needn't be nearer the real one than the gap without."], "caution": "Some of these results are doubtful; see the notes after them.", "values": {"surface_energy_J_per_m2": 0.22, "ionisation_energy_eV": 4.72, "electron_affinity_eV": 3.56, "ionisation_energy_hse06_eV": 5.36, "electron_affinity_hse06_eV": 3.3, "gap_at_face_eV": 0.93, "filled_surface_states_above_valence_top_eV": 0.22, "tensile_surface_stress_averaged_over_directions_N_per_m": 1.1, "outer_atoms_move_out_from_slab_middle_A": {"O": -0.93}}, "structure": {"cell": {"a": 11.408, "b": 3.594, "c": 6.799, "beta": 99.35}, "sites": [["Bi", "4i", 0.2442, 0, 0.7363], ["Cu", "2a", 0, 0, 0], ["Cu", "2d", 0, 0.5, 0.5], ["O", "4i", 0.1515, 0, 0.1294], ["O", "4i", 0.3415, 0, 0.4897]], "relaxed_in": "r²SCAN", "starting_structure": "a calculated one from the Alexandria database", "slab": {"atoms": 48, "thickness_A": 17.9, "surface_cell": {"a": 5.98, "b": 7.69, "gamma": 89.8}}}, "ground_state": {"method": "r²SCAN", "program": "dft", "energy_above_hull_meV_per_atom": 100, "magnetic_order": "none"}, "notes_on_the_results": {"notes": ["Relaxing moves O atoms by up to 1.4 Å, so the values are of a face that has rearranged, and may no longer end as it was cut.", "The surface energy isn't converged with thickness: a thinner slab gives 0.35 J/m².", "The surface stress isn't converged with thickness: a thinner slab gives -0.8 N/m.", "The values leave out spin–orbit coupling, which takes the crystal's gap from 1.16 to 0.97 eV, and can move both band edges.", "The remaining notes are on the crystal's structure and ground state.", "Another structure of this formula, one from the Materials Project in space group P2_1/m, lies 51 meV per atom below the crystal."]}, "run_times": {"this_property": ["The learned potential PET-OMat, first guess at the structure, which DFT may not use (8 atoms): 10 s on 4 vCPUs (AMD EPYC).", "The learned potential PET-OMat, screening and relaxations of candidate slabs, 3 runs (at most 128 atoms): from 90 s (1 face) to 6.1 min (14 faces) on 16 vCPUs, summing to 9.1 min.", "r²SCAN relaxation in a fixed cell, 6 runs (cell with vacuum): from 31 s (32 atoms, 9 k-points, 6 steps) to 96 s (48 atoms, 9 k-points, 14 steps) on 16 vCPUs (Intel Xeon), summing to 5.5 min.", "r²SCAN single point, 5 runs (cell with vacuum): from 17 s (32 atoms, 12 k-points) to 51 s (48 atoms, 12 k-points) on 16 vCPUs (Intel Xeon), summing to 2.3 min.", "r²SCAN single point, 6 runs: from 16 s (8 atoms, 96 k-points) to 62 s (32 atoms, 12 k-points, cell with vacuum) on 4 vCPUs (Intel Xeon), summing to 3.8 min.", "r²SCAN single point with band energies, 3 runs (cell with vacuum): from 47 s (48 atoms, 12 k-points, bands at 23 k-points) to 99 s (48 atoms, 12 k-points, bands at 29 k-points) on 16 vCPUs (Intel Xeon), summing to 3.5 min.", "r²SCAN single point with band energies, 2 runs (8 atoms, bands at 1 k-point): 12 s (60 k-points) and 16 s (128 k-points) on 4 vCPUs (Intel Xeon).", "HSE06 single point with band energies (8 atoms, 128 k-points, bands at 2 k-points): 20 s on 16 vCPUs (AMD EPYC).", "HSE06 single point, 2 runs (cell with vacuum): 95 s (32 atoms, 6 k-points) and 2.2 min (48 atoms, 4 k-points) on 16 vCPUs (Intel Xeon).", "Together these used 6.8 vCPU-hours.", "These runs were for 3 cuts of its faces together."]}}